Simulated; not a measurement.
{"formula": "CaNi4Sn2", "space_group": "I4/mcm", "property": "orbital make-up of the electronic states", "method": {"name": "r²SCAN, with Löwdin's projections of the states", "program": "our DFT code", "known_error": "In our tests on 61 crystals, our DFT code and VASP agreed within 0.05 eV on a centre and 1 point on a share nine times in ten, but another choice of orbitals often changes a share by 10 to 60% of itself, and typically moves a centre by 0.1 eV, or by 0.3 for an early metal's d and 0.7 for a metal's p."}, "notes": ["Our DFT code projects the states on free atoms' orbitals, made orthogonal by Löwdin's method, and our own script averages over energy, so counts and shares are approximate.", "A shell's centre is the mean energy of the middle 80% of its filled states, over all its element's atoms, and its marks are the means around their 10% and 90% points. Its count includes its share of the bonds, so a formally empty shell has one too.", "Energies are from the Fermi level, and states are counted down to −12 eV, or −17 for Sn 5s and Sn 5p. A shell may have gaps between its marks, so its centre is a mean and needn't be a level. Weight in a distant band can pull a mark far out, and the centre too.", "Densities of states are of both spins, and are converged to about 5%, except beside narrow peaks and in dips. Those at the Fermi level are averaged over about 0.1 eV, so beside a steep edge they take in its tail.", "The rest of the states lies in shells that aren't named, such as most elements' outer s, or in no orbital, as between the atoms. Most metals' empty p shells aren't projected on, so their neighbours' counts and shares take in part of that weight.", "The empty d shell of Ca is projected on for the shares, and not for the counts.", "The d shell of Ca is wide enough to take in part of the neighbours' states, so its weight at the Fermi level can be too high.", "These states are calculated without spin–orbit coupling, which would split Sn 5p."], "structure": {"cell": {"a": 7.652, "c": 7.774}, "sites": [["Ca", "4a", 0, 0, 0.25], ["Ni", "16l", 0.1388, 0.6388, 0.1645], ["Sn", "8h", 0.341, 0.841, 0]], "relaxed_in": "r²SCAN", "starting_structure": "a calculated one from the Materials Project"}, "values": {"filled_shells": {"Ni 3d": {"electrons_per_atom": 9.0, "centre_eV": -1.72, "lower_mark_eV": -3.1, "upper_mark_eV": -0.6}, "Sn 5s": {"electrons_per_atom": 1.5, "centre_eV": -8.23, "lower_mark_eV": -9.9, "upper_mark_eV": -4.1}, "Sn 5p": {"electrons_per_atom": 3.3, "centre_eV": -3.55, "lower_mark_eV": -5.8, "upper_mark_eV": -1.0}}, "states_at_the_fermi_level_per_eV_per_atom": 0.57, "mean_states_per_eV_per_atom_in_ranges_from_the_fermi_level": {"−1.5 to 0 eV": 1.64, "−0.3 to 0 eV": 0.63, "0 to 0.3 eV": 0.53, "0 to 1.5 eV": 0.4}, "shares_at_the_fermi_level_percent": {"Ni 3d": 61, "Sn 5p": 20, "Ca 3d": 7, "Sn 5s": 2, "the rest": 10}, "states_at_the_fermi_level_per_eV_per_atom_of_its_element": {"Ca 3d": 0.28, "Ni 3d": 0.61, "Sn 5s": 0.05, "Sn 5p": 0.39}}, "ground_state": {"method": "r²SCAN", "program": "our DFT code", "energy_above_hull_meV_per_atom": 0, "magnetic_order": "none"}, "notes_on_the_results": {"notes": ["Within 1.5 eV of the Fermi level the density of states, per eV and atom and averaged over about 0.1 eV, is highest (2.79) at −1.00 eV. It stays above half of that from −1.48 to −0.48 eV. Within 1.5 eV of the Fermi level it is lowest (0.22) at +1.35 eV."]}, "run_times": {"this_property": ["Our DFT code, r²SCAN single point with density of states, 2 runs (14 atoms, 7×7×7 k-mesh, 12×12×12 k-mesh for the density of states): 27 to 31 s each on 16 vCPUs (AMD EPYC).", "Of these, the runs added for the analysis of the shells (methods run: r²SCAN) used 7.2 vCPU-minutes.", "Of these, the runs added for the analysis of the Fermi level (methods run: r²SCAN) used 8.3 vCPU-minutes.", "A calculation may also rest on runs that weren't added for it."]}}